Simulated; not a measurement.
{"step": "CHCHO* → HCO* + CH*", "face": "Pt(111)", "about": "Part of a network of reactions for the thermal atomic layer deposition of Pt on itself. The slab was cut from the crystal at rev-vdW-DF2's lattice (a = 3.954 Å), and is 6.8 Å thick, with its lowest 50% of atoms held. In rev-vdW-DF2's tests of this slab with Cl, CO and an adatom, a finer k-mesh than the energies' moved an energy of adsorption by up to 0.02 eV (1.5%), a wider cell (where the site was the same) by 0.03 eV (1.7%), and more held layers by 0.04 eV (2.7%), where the percentages are of those energies' mean size.", "method": "Plane-wave PAW DFT in our DFT code. rev-vdW-DF2 made the structures and vibrations, from starts that learned potentials proposed, and r²SCAN+rVV10, optB88-vdW and RPBE are single points on those structures. optB88-vdW is close kin to rev-vdW-DF2, so their agreement shows little, and RPBE has no dispersion, so it binds large fragments too weakly. A star marks what is adsorbed. Each fragment is alone in its cell on a clean face, where a film that grows is crowded and rough. Energies are electronic, with no zero-point energy unless they say so. The slab is Pt76, with its lowest 38 atoms held, in a cell of 1.29 nm² by 22.5 Å, with a dipole correction. Its k-mesh is 2×2 shifted for structures and 3×3 shifted for energies, which are extrapolated from a Gaussian smearing of 0.2 eV. Each energy had a search for lower electronic states. rev-vdW-DF2's also tested for a magnet, and the other methods have spin only where it found one. Wavenumbers are with the slab held still, so by the reduced mass the stretch of a bond to one of its atoms is too low, by up to about half where that atom is much the lighter. Reactants and products are each at their lowest found, and apart, from runs that aren't among those timed here. Atoms count as bonded within 1.22 times the sum of their covalent radii plus 0.1 Å, and hollows of different stacking aren't told apart.", "search": "The learned potential PET-MAD began 18 scans and 40 guesses with the bonds half made, and refined the lowest, which it also tried at 24 other places. Another learned potential climbed from 32 copies of the lowest tops. DFT tried 2 of the lowest paths, and a lower one may exist. Moves between sites and conformers are taken to be faster than the step. One calculator jumped between all these structures, which is the likely cause of any warning on its trajectory's energy.", "known_errors": ["Against 15 barriers of small molecules on Ru, Rh, Ir and NiAl, derived from measurements (three are those of functionals that match molecular beams, one of them RPBE), the mean absolute error was 0.41 eV (46% of the mean size) in rev-vdW-DF2, 0.50 (55%) in r²SCAN+rVV10, 0.35 (39%) in optB88-vdW and 0.16 (18%) in RPBE. On average rev-vdW-DF2 put the 7 from the gas 0.56 eV (77%) too low, the 5 splittings on the surface 0.29 eV (31%) too low and the 3 recombinations 0.28 eV (22%) too high. In rev-vdW-DF2, 29 differences between them of over 0.2 eV (0.87 on average) were 58% off, and 86% had the right sign. So rev-vdW-DF2 missed our pass mark (0.2 eV and 25%, with differences under 50% off and 85% right in sign). RPBE met it. Trends between faces are barely tested. No measured case had a halogen, a precursor or a large ligand, or was on Mo or a silicide.", "A random 162 steps were searched again on PET-MAD alone, about three times as hard and from another seed. In rev-vdW-DF2 its top was over 0.1 eV lower (about 14% of a typical barrier) in 24, and that much higher in 11. Only 10 of the lower ones were converged saddles that lead to the products, and those were at most 0.5 eV lower.", "As a test of the program alone, VASP made r²SCAN+rVV10 single points on the same structures for 1099 steps of smaller fragments without spin. Its barriers differed from our DFT code's by a mean 0.004 eV (0.6% of their mean size), and by at most 0.03."], "outcome": "The top is a saddle that was converged on DFT's forces, with a negative curvature along its mode. DFT relaxations from its two sides gave the structures before and after it. Those could stop at 0.05 eV/Å, so either may be a shelf and no true minimum.", "top_above_the_reactants_eV": {"rev-vdW-DF2": 0.82, "r²SCAN+rVV10": 0.78, "optB88-vdW": 0.93, "RPBE": 0.92, "range": "0.15 eV, 17% of their mean size (0.15 eV without RPBE)"}, "reaction_energy_eV": {"rev-vdW-DF2": -0.52, "r²SCAN+rVV10": -0.57, "optB88-vdW": -0.52, "RPBE": -0.7, "range": "0.18 eV, 31% of their mean size (0.05 eV without RPBE)", "signs": "agree"}, "rates": {"about": "By transition-state theory, at kT/h over the highest in free energy of the top and the two sides, with no tunnelling, diffusion or count of equivalent paths. Where two fragments meet, a constant is per site, and is to be multiplied by both coverages. The adsorbate's atoms vibrate harmonically on a rigid slab, with imaginary modes and those under 50 cm⁻¹ raised to that, which understates the entropy of what is loosely bound.", "°C": [200, 300, 400], "forward": {"rev-vdW-DF2_zero_point_change_to_the_top_eV": -0.1, "rev-vdW-DF2_prefactor_over_the_top_at_300_°C_per_s": "4.9e+12", "log10_rate_constant_per_s": {"rev-vdW-DF2": [4.9, 6.3, 7.3], "r²SCAN+rVV10": [5.3, 6.7, 7.6], "optB88-vdW": [3.8, 5.4, 6.5], "RPBE": [3.9, 5.5, 6.6], "range": [1.5, 1.3, 1.1], "range_without_RPBE": [1.5, 1.3, 1.1]}}, "backward": {"rev-vdW-DF2_zero_point_change_to_the_top_eV": -0.01, "rev-vdW-DF2_prefactor_over_the_top_at_300_°C_per_s": "3.5e+11", "log10_rate_constant_per_s": {"rev-vdW-DF2": [-2.7, -0.2, 1.5], "r²SCAN+rVV10": [-2.8, -0.3, 1.4], "optB88-vdW": [-3.8, -1.1, 0.8], "RPBE": [-5.7, -2.7, -0.6], "range": [3.0, 2.5, 2.1], "range_without_RPBE": [1.1, 0.9, 0.7]}}}, "in_rev-vdW-DF2": {"apart": {"CHCHO*": "C to 2 Pt; O to 1 Pt", "CH*": "C to 3 Pt", "HCO*": "C to 1 Pt"}, "along_the_path": {"before": {"eV_against_the_top_on_the_structures_mesh": -0.8, "parting_C1–C3_Å": 1.44, "bonded": "C to 2 Pt; O to 1 Pt"}, "top": {"eV_against_the_top_on_the_structures_mesh": 0.0, "parting_C1–C3_Å": 1.81, "bonded": "C to 3 Pt; C to 1 Pt; O to 1 Pt"}, "after": {"eV_against_the_top_on_the_structures_mesh": -1.13, "parting_C1–C3_Å": 3.1, "bonded": "C to 3 Pt; C to 2 Pt; O to 1 Pt"}}, "at_the_top": {"bonds_to_the_slab_Å": {"C1–Pt(s)": [1.99, 2.09, 2.15], "C3–Pt(s)": [2.05], "O5–Pt(s)": [2.18]}, "own_bonds_Å": {"C1–H2": 1.11, "C1–C3": 1.81, "C3–H4": 1.1, "C3–O5": 1.26}, "bader_charge_e": -0.33, "bader_charges_e": {"C1": -0.32, "H2": 0.12, "C3": 0.76, "H4": 0.1, "O5": -0.99}, "work_function_eV": {"clean": 5.95, "with_it": 5.52}, "d_band_centre_of_the_bonded_atoms_when_clean_eV": -2.18, "largest_move_of_a_slab_atom_Å": 0.22, "wavenumbers_cm-1": "534i 187 197 314 396 446 510 585 689 842 931 1207 1337 2918 2941", "structure_Å": "C1 0.00 0.00 1.26; H2 -0.15 0.47 2.25; C3 -0.01 -1.66 1.98; H4 -0.67 -1.66 2.87; O5 1.10 -2.26 2.07; Pt(s) 1.57 0.27 0.05; Pt(s) -0.87 -1.61 0.13; Pt(s) -1.13 1.32 0.09; Pt(s) 1.82 -2.60 0.04"}}, "run_times": ["a search for a fragment's poses with the learned potential PET-MAD (81 atoms): 591 s on 16 vCPUs (Intel Xeon).", "a search for a step's saddles with the learned potential PET-MAD (81 atoms): 1,159 s on 16 vCPUs (AMD EPYC).", "rev-vdW-DF2 search for a saddle and its ends in our DFT code, with the learned potential PET-MAD choosing the steps (81 atoms): 833 s on 16 vCPUs (Intel Xeon).", "rev-vdW-DF2 relaxation of a slab in our DFT code (76 atoms): 85 s on 16 vCPUs (Intel Xeon).", "rev-vdW-DF2 single point on a slab in our DFT code, with a search for lower electronic states, 3 runs (76 to 81 atoms): 46 to 482 s each on 16 vCPUs (AMD EPYC, Intel Xeon).", "r²SCAN+rVV10 single point on a slab in our DFT code, with a search for lower electronic states, 2 runs (76 to 81 atoms): 208 to 225 s each on 16 vCPUs (AMD EPYC).", "optB88-vdW single point on a slab in our DFT code, with a search for lower electronic states, 2 runs (76 to 81 atoms): 71 to 227 s each on 16 vCPUs (AMD EPYC, Intel Xeon).", "RPBE single point on a slab in our DFT code, with a search for lower electronic states, 2 runs (76 to 81 atoms): 67 to 78 s each on 16 vCPUs (AMD EPYC).", "searches for saddles and their ends with a learned potential, and not DFT (81 atoms): 7 s on one shared H100.", "rev-vdW-DF2 force constants of an adsorbate by finite differences in our DFT code (81 atoms): 731 s on 16 vCPUs (AMD EPYC)."]}